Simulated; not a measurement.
{"formula": "Ag2TeS", "space_group": "Cmc2_1", "property": "relaxed structure and formation energy", "method": {"name": "r²SCAN+rVV10", "program": "dft", "known_error": "On compounds with a large volume per atom in our tests, it missed measured formation enthalpies by 0.06 eV per atom and volumes by 1.7% on average."}, "notes": ["A learned potential took the relaxation's first steps, and DFT finished it. No distortion of lower symmetry was looked for, except any that an order of spins or orbitals brings, so the crystal may be unstable against one.", "The values with spin–orbit coupling rest on a further run, with no atom moved. All the others leave it out.", "The hull is built from a list of measured and predicted phases of these elements, in the same method. Most of those were relaxed by a learned potential and then loosely by DFT, which in a few left the potential's cell as it was.", "In our tests the cohesive energies of 22 transition metals missed by 0.4 eV per atom on average, and a compound carries its elements' errors in proportion.", "The states at the Fermi level are averaged over about 0.1 eV.", "A label such as Ag1 counts that element's sites, in the structure's order.", "The formation energy is relative to fcc Ag, trigonal Te and orthorhombic S₈.", "Our list of phases has no other structure of this formula, so none was compared.", "r²SCAN+rVV10 puts Cu's and Ag's filled d levels too high, so such a compound's gap is typically 0.6 to 1.1 eV too narrow, and can close."], "values": {"formation_energy_eV_per_atom": -0.013, "energy_above_hull_meV_per_atom": 70, "cohesive_energy_eV_per_atom": 2.99, "band_gap_eV": 0.0, "states_at_fermi_level_per_eV_per_atom": 0.11, "unenhanced_sommerfeld_coefficient_mJ_per_K2_per_mol_of_atoms": 0.25, "density_g_per_cm3": 6.43, "volume_Å3_per_atom": 24.25, "magnetic_order": "none", "formation_energy_with_spin_orbit_eV_per_atom": -0.009, "band_gap_with_spin_orbit_eV": 0.0, "states_at_fermi_level_with_spin_orbit_per_eV_per_atom": 0.1, "dimensions_of_bonding": 3, "is_polar": true, "nearest_neighbours_Å": {"Ag–S": 2.53, "Te–S": 2.54}, "neighbours": {"Ag1": "1 S at 2.56 Å, 2 Te at 2.74 Å and 3 Ag (2 at 2.96 and 1 at 3.11 Å)", "Ag2": "2 S at 2.53 Å (127° apart), 2 Te at 2.80 and 3.38 Å and 3 Ag (2 at 2.96 and 1 at 3.11 Å) [AgS₂Te₂, with angles of 84, 104, 114 and 127°]", "Te": "2 S at 2.54 and 2.94 Å and 4 Ag (2 at 2.74, 1 at 2.80 and 1 at 3.38 Å)", "S": "3 Ag (2 at 2.53 and 1 at 2.56 Å) and 2 Te at 2.54 and 2.94 Å"}, "lowest_mixture_of_other_formulas": [{"formula": "Ag2Te", "space_group": "P2_1/c", "share_of_atoms": 0.5, "formation_energy_eV_per_atom": -0.081, "structure_is_from": "the Materials Project"}, {"formula": "Ag2TeS3", "space_group": "Cc", "share_of_atoms": 0.5, "formation_energy_eV_per_atom": -0.085, "structure_is_from": "the Materials Project"}], "energy_above_that_mixture_meV_per_atom": 70}, "structure": {"cell": {"a": 4.523, "b": 10.395, "c": 8.252}, "sites": [["Ag", "4a", 0, 0.1122, 0], ["Ag", "4a", 0, 0.2786, 0.3128], ["Te", "4a", 0, 0.4801, 0.0881], ["S", "4a", 0, 0.327, 0.8481]], "relaxed_in": "r²SCAN+rVV10", "before_relaxation": {"source": "a calculated one from the Alexandria database", "space_group": "Cmc2_1", "cell": {"a": 4.562, "b": 10.407, "c": 8.54}, "sites": [["Ag", "4a", 0, 0.114, 0], ["Ag", "4a", 0, 0.2783, 0.3071], ["Te", "4a", 0, 0.4808, 0.0869], ["S", "4a", 0, 0.3293, 0.8498]]}}, "notes_on_the_results": {"notes": ["The relaxed crystal is itself among the listed phases, one from Alexandria.", "No lower state came from starting with parallel spins.", "It has no gap, as the valence and conduction bands overlap, by at least 0.61 eV.", "With spin–orbit coupling it has no gap, as the valence and conduction bands overlap by at least 0.59 eV. Without it there is none, as they overlap by at least 0.61 eV. The two overlaps come from different k-points, so a change in them needn't all be the coupling's."]}, "run_times": {"relaxation_and_ground_state": ["The learned potential PET-MAD, first guess at the structure, which DFT may not use (8 atoms): 12 s on 4 vCPUs (AMD EPYC).", "r²SCAN+rVV10 single point, 4 runs (8 atoms): from 13 s (192 k-points, light settings) to 66 s (192 k-points, spin-polarised, light settings) on 4 vCPUs (Intel Xeon), summing to 2.9 min.", "r²SCAN+rVV10 single point (8 atoms, 480 k-points): 12 s on 16 vCPUs (Intel Xeon).", "r²SCAN+rVV10 relaxation (8 atoms, 240 k-points, 7 steps): 74 s on 16 vCPUs (Intel Xeon).", "r²SCAN+rVV10 single point with band energies, 2 runs (8 atoms, 240 k-points): 18 s (bands at 193 k-points) and 51 s (bands at 673 k-points) on 16 vCPUs (Intel Xeon).", "r²SCAN+rVV10 single point with band energies, 2 runs (8 atoms, 240 k-points): 27 s (bands at 7 k-points) and 35 s (bands at 18 k-points) on 4 vCPUs (Intel Xeon).", "r²SCAN+rVV10 single point with density of states (8 atoms, 108 k-points, 864-point k-mesh for the density of states): 13 s on 16 vCPUs (Intel Xeon).", "r²SCAN+rVV10+SOC single point with density of states (8 atoms, 108 k-points, 864-point k-mesh for the density of states): 84 s on 16 vCPUs (Intel Xeon).", "r²SCAN+rVV10+SOC single point with band energies (8 atoms, 108 k-points, bands at 12 k-points): 37 s on 16 vCPUs (Intel Xeon).", "Together these used 93 vCPU-minutes."]}}